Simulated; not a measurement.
{"formula": "AgZn2F5", "space_group": "Cmcm", "property": "refractive index and optical absorption", "method": {"name": "r²SCAN by independent particles, moved to HSE06's gap, without excitons, local fields, phonons or spin–orbit coupling", "program": "dft", "known_error": "In our tests on 54 crystals with direct gaps over 1.2 eV, it missed the refractive index measured below the gap by 3% on average, while Abbe numbers were about a quarter too high, and absorption near the edge was often only half the measured."}, "notes": ["The onsets share the error of HSE06's gap. In our tests on 80 compounds of Cu or Ag, HSE06 missed the measured gap by 0.35 eV on average, and was usually too narrow.", "The remaining notes are on the crystal's structure and ground state.", "r²SCAN puts Cu's and Ag's filled d levels too high, so such a compound's gap is typically 1 to 2 eV too narrow, and can close."], "structure": {"cell": {"a": 3.978, "b": 10.273, "c": 10.075}, "sites": [["Ag", "4c", 0, 0.0649, 0.25], ["Zn", "8f", 0, 0.3576, 0.061], ["F", "4c", 0, 0.3036, 0.25], ["F", "8f", 0, 0.1742, 0.5335], ["F", "8f", 0, 0.4533, 0.6162]], "relaxed_in": "r²SCAN", "starting_structure": "a calculated one from the Alexandria database"}, "values": {"refractive_index_at_long_wavelengths": 1.57, "electronic_permittivity": 2.46, "refractive_index_at_589_nm": 1.58, "birefringence_at_long_wavelengths": 0.006, "birefringence_at_589_nm": 0.006, "abbe_number": 57, "onset_of_direct_absorption_at_1_per_μm_eV": 4.67, "onset_above_band_gap_eV": 1.24, "onset_of_direct_absorption_at_10_per_μm_eV": 6.69, "direct_absorption_at_589_nm_per_μm": 0, "efficiency_of_an_ideal_solar_cell_0.5_μm_thick_by_direct_absorption_percent": 0.1}, "ground_state": {"method": "r²SCAN", "program": "dft", "energy_above_hull_meV_per_atom": 34, "magnetic_order": "none"}, "notes_on_the_results": {"notes": ["Every transition is moved up by 1.54 eV, which makes the least direct gap 3.42 eV, as in HSE06. That is also its band gap.", "The transition across r²SCAN's least direct gap, at Γ, is forbidden or nearly so: its Kane energy 2|p|²/m is under 0.01 eV. No transition at that point up to 3.0 eV higher has a mean Kane energy of 1 eV.", "Direct absorption that is under 1 per μm, but can still matter in a thick piece, begins at the least direct gap of 3.42 eV.", "Some polarisation reaches 1 per μm at 4.59 eV, and at 4.92 eV all of them do, a spread of 0.33 eV. By axis, it is first reached at 4.59 eV along a, 4.64 eV along b and 4.92 eV along c."]}, "run_times": {"this_property": ["HSE06 single point with band energies (16 atoms, 81 k-points, bands at 4 k-points): 42 s on 16 vCPUs (AMD EPYC).", "r²SCAN single point with independent-particle optics, 2 runs (16 atoms, 80 k-points): 23 s (1 k-point for the optics, 23 empty bands) and 4.4 min (46 empty bands) on 4 vCPUs (AMD EPYC).", "Together these used 30 vCPU-minutes."]}}